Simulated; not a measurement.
{"formula": "AgMgCr4Se8", "space_group": "F-43m", "property": "band gap", "method": {"name": "HSE06, without phonons or spin–orbit coupling", "program": "dft", "known_error": "In our tests HSE06 left no gap in two magnets that are measured to have one of about 1 eV or more."}, "notes": ["The calculation keeps the crystal's symmetry, so it could miss a gap that needs orbitals or charges to order, or atoms to pair.", "The remaining notes are on the crystal's structure and ground state.", "Without a U, r²SCAN can turn an insulating sulfide or selenide with moments into a metal, as r²SCAN did GaV₄S₈ in our tests, though most such metals had no gap in HSE06 either.", "r²SCAN can give a metal moments that are too large, or that the real one lacks, and can choose the wrong order."], "structure": {"cell": {"a": 10.701}, "sites": [["Ag", "4a", 0, 0, 0], ["Mg", "4c", 0.25, 0.25, 0.25], ["Cr", "16e", 0.6256, 0.6256, 0.6256], ["Se", "16e", 0.3874, 0.3874, 0.3874], ["Se", "16e", 0.8615, 0.8615, 0.8615]], "relaxed_in": "r²SCAN", "starting_structure": "a guess, made by putting other elements into another crystal's structure, and relaxing or resizing it with learned potentials"}, "values": {"band_gap_eV": 0.0}, "ground_state": {"method": "r²SCAN", "program": "dft", "energy_above_hull_meV_per_atom": 7, "band_gap_eV": 0.0, "magnetic_order": "ferromagnetic"}, "notes_on_the_results": {"notes": ["It isn't counted as a half-metal in HSE06: the minority spin has a gap of 2.15 eV, but the Fermi level lies at or beyond its lower edge.", "The remaining notes are on the crystal's structure and ground state.", "The ground state's Fermi level lies about 0.3 eV below a gap of about 0.9 eV, with 1 hole between them for every 14 atoms."]}, "run_times": {"this_property": ["HSE06 single point with band energies (14 atoms, 4×4×4 k-mesh, bands at 2 k-points, spin-polarised): 2.2 min on 16 vCPUs (AMD EPYC).", "HSE06 single point with band energies (14 atoms, 4×4×4 k-mesh, bands at 2 k-points, spin-polarised): 4.2 min on 32 vCPUs (AMD EPYC).", "PBEsol+U single point, 6 runs (14 atoms, 2×2×2 k-mesh, spin-polarised): 13 to 15 s each on 4 vCPUs (AMD EPYC), summing to 83 s.", "PBEsol+U search for the lowest filling of the orbitals (14 atoms, 2×2×2 k-mesh, spin-polarised, light settings): 7 s on 4 vCPUs (AMD EPYC).", "Together these used 2.9 vCPU-hours."]}}